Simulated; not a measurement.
{"formula": "Na2Cu4S3", "space_group": "C2/m", "property": "Seebeck coefficient against doping and temperature", "of": {"carriers": "holes"}, "method": {"name": "Boltzmann equation at a constant relaxation time, on r²SCAN's bands with spin–orbit coupling", "program": "The DFT code and BoltzTraP2 26.3.1", "known_error": "In our tests on six undoped semimetals at 300 K, it had the wrong sign in four, and missed the measured coefficients by 9 to 177 μV/K. In later tests with the DFT code on ScAs and WSi₂, whose bands overlap by over 1 eV, it had the right signs, and missed their small coefficients by up to 7 μV/K. In our tests on 18 doped crystals with gaps under 1 eV in r²SCAN, it missed 76 measured coefficients by 24 μV/K in the median, and nine in ten by under 100. Our checks add no k-points between the lines that a note describes, so a value can occasionally be off by several times what they show, above all where many bands cross near an edge, as in a supercell."}, "notes": ["Each mass is that of one parabolic band with as many holes and the same conductivity or Seebeck coefficient. Those are of the holes alone, and count the undoped crystal's own among them.", "While one sign of carrier conducts, the coefficient depends on how the relaxation time changes with energy, and not on its length. The second set of values has scattering in proportion to the density of states, which in doped crystals missed measurements by more, nearly always falling short, and sometimes had the wrong sign.", "The highest power factor is sought among the dopings of 10¹⁷ to 10²¹ per cm³ that give the coefficient the carriers' own sign, and leave the Fermi level within 0.5 eV of the gap.", "Doping only moves the Fermi level in the static crystal's bands, which is crude at 10²¹ per cm³. Phonon drag and polarons are left out, and whether the crystal can be so doped or so heated isn't calculated.", "The remaining notes are on the crystal's structure and ground state.", "r²SCAN puts Cu's and Ag's filled d levels too high, so such a compound's gap is typically 0.6 to 1.1 eV too narrow, and can close."], "caution": "Some of these results are doubtful; see the notes after them.", "values": {"net_doping_per_cm3": [1e+18, 1e+19, 1e+20, 1e+21], "seebeck_coefficient_microvolt_per_K": {"300 K": [176, 290, 133, 29], "600 K": [62, 133, 194, 56], "900 K": [59, 78, 175, 82]}, "seebeck_coefficient_with_scattering_by_density_of_states_microvolt_per_K": {"300 K": [-86, 200, 85, -5], "600 K": [-56, -16, 127, 16], "900 K": [-12, -2, 82, 35]}, "seebeck_coefficient_by_axis_microvolt_per_K": {"best conducting": {"300 K": [333, 298, 135, 29], "600 K": [251, 273, 205, 58], "900 K": [225, 231, 224, 85]}, "second": {"300 K": [-189, 248, 131, 24], "600 K": [-222, -184, 124, 22], "900 K": [-212, -206, -82, 35]}, "third": {"300 K": [-176, 207, 94, 17], "600 K": [-180, -152, 65, 31], "900 K": [-158, -154, -80, 64]}}, "conductivity_over_relaxation_time_1e18_per_ohm_m_s": {"300 K": [0.15, 0.57, 5.0, 33], "600 K": [1.2, 1.3, 4.5, 31], "900 K": [3.2, 3.2, 5.0, 29]}, "conductivity_over_relaxation_time_by_axis_1e18_per_ohm_m_s": {"best conducting": {"300 K": [0.31, 1.5, 13, 92], "600 K": [2.1, 2.7, 12, 88], "900 K": [5.8, 6.2, 13, 82]}, "second": {"300 K": [0.092, 0.15, 1.3, 5.7], "600 K": [1.1, 0.91, 1.2, 4.9], "900 K": [2.9, 2.7, 1.9, 4.4]}, "third": {"300 K": [0.042, 0.063, 0.45, 0.6], "600 K": [0.38, 0.32, 0.34, 0.7], "900 K": [0.79, 0.74, 0.52, 0.77]}}, "undoped_seebeck_coefficient_microvolt_per_K": {"300 K": 44, "600 K": 53, "900 K": 57}, "undoped_seebeck_coefficient_with_scattering_by_density_of_states_microvolt_per_K": {"300 K": -159, "600 K": -60, "900 K": -13}, "undoped_seebeck_coefficient_by_axis_microvolt_per_K": {"best conducting": {"300 K": 262, "600 K": 247, "900 K": 225}, "second": {"300 K": -268, "600 K": -224, "900 K": -212}, "third": {"300 K": -245, "600 K": -182, "900 K": -158}}, "undoped_conductivity_over_relaxation_time_1e18_per_ohm_m_s": {"300 K": 0.14, "600 K": 1.2, "900 K": 3.2}, "undoped_conductivity_over_relaxation_time_by_axis_1e18_per_ohm_m_s": {"best conducting": {"300 K": 0.24, "600 K": 2.1, "900 K": 5.8}, "second": {"300 K": 0.12, "600 K": 1.1, "900 K": 3.0}, "third": {"300 K": 0.053, "600 K": 0.39, "900 K": 0.79}}, "undoped_carriers_of_each_sign_per_cm3": {"300 K": 1.2e+18, "600 K": 1.4e+19, "900 K": 4.5e+19}, "fermi_level_below_the_valence_band_top_eV": {"300 K": [-0.07, -0.02, 0.06, 0.28], "600 K": [-0.09, -0.08, 0.02, 0.27], "900 K": [-0.1, -0.09, -0.02, 0.25]}, "conductivity_mass_in_electron_masses": {"300 K": [0.5, 0.51, 0.57, 0.86], "600 K": [0.61, 0.61, 0.64, 0.9], "900 K": [0.71, 0.71, 0.73, 0.98]}, "seebeck_mass_in_electron_masses": {"300 K": [1.0, 1.0, 1.1, 0.95], "600 K": [1.1, 1.1, 1.1, 0.94], "900 K": [1.1, 1.1, 1.1, 0.96]}, "highest_power_factor_over_relaxation_time_1e10_W_per_m_K2_s": {"300 K": 8.9, "600 K": 19, "900 K": 27}, "doping_at_that_power_factor_per_cm3": {"300 K": 1e+20, "600 K": 2e+20, "900 K": 4e+20}, "seebeck_coefficient_at_that_power_factor_microvolt_per_K": {"300 K": 136, "600 K": 151, "900 K": 142}, "gap_of_these_bands_eV": 0.12}, "structure": {"cell": {"a": 15.959, "b": 3.798, "c": 10.198, "beta": 107.92}, "sites": [["Na", "4i", 0.1688, 0, 0.3423], ["Na", "4i", 0.3122, 0, 0.1573], ["Cu", "4i", 0.0896, 0, 0.0079], ["Cu", "4i", 0.0863, 0, 0.5869], ["Cu", "4i", 0.475, 0, 0.8676], ["Cu", "4i", 0.4843, 0, 0.6178], ["S", "4i", 0.0282, 0, 0.7722], ["S", "4i", 0.3355, 0, 0.8859], ["S", "4i", 0.3509, 0, 0.4554]], "relaxed_in": "r²SCAN", "starting_structure": "a measured one from the Crystallography Open Database"}, "ground_state": {"method": "r²SCAN", "program": "dft", "energy_above_hull_meV_per_atom": 19, "magnetic_order": "none"}, "notes_on_the_results": {"notes": ["The undoped crystal's own electrons and holes change the coefficient by 10 μV/K or more up to 10¹⁹ per cm³ at 300 K, up to 10²⁰ at 600 K and up to 10²⁰ at 900 K, and the second set's often at heavier doping and lower temperature too. Those values hang on the gap, and on giving electrons and holes the same relaxation time. r²SCAN usually makes a gap too narrow. HSE06 gives these bands a gap of 0.78 eV.", "The bands have a gap of 0.12 eV, against a gap of 0.13 eV without spin–orbit coupling. A narrow gap or an overlap can change much with the method, and these results with it.", "Within 0.3 eV of their top, the valence bands have maxima at Γ (one valley) and at the zone-boundary point k = (0, 0, 0.5) (one valley, 0.23 eV lower). Here k is in the reciprocal axes of the conventional cell. Valleys with a barrier of under 15 meV between them count as one. Where two bands cross, the interpolation can make the crossing look like a valley.", "The sums count the calculated bands' states within 1.2 eV of the band edges, with BoltzTraP2's limit on the Fermi function's argument (fd._FD_XMAX) set to 60. For the second set, our script finds the mean squared velocity at each energy in bins of 0.005 meV, on up to eight randomly shifted k-meshes.", "BoltzTraP2 interpolated the bands from 486 k-points that symmetry leaves distinct, and misses further points near the edges by about 1 meV. The crystal's lattice planes lie up to 9.7 Å apart, so each k-point near a band edge was put on a line of 12 across the zone, at right angles to those planes. As a check, the sums were repeated with lines of half as many, and with a Fourier series that is smoother from one line to the next, and on a coarser mesh of the interpolated bands, each time with other random shifts. That changes the given tables of Seebeck coefficients and conductivities by 2% or less, with a coefficient's size taken as at least 86 μV/K and at most 500.", "The undoped values hang on the gap, and the coefficient above all on the assumption that electrons and holes have the same relaxation time. At 300, 600 and 900 K the two sets disagree even in its sign, so the bands alone don't settle it.", "The values without an axis are for grains of all orientations side by side. In so low a symmetry the axes are the conductivity's principal ones, which are found anew at each doping and temperature. It can conduct under 5% as well along the third as it does at best, so the coefficient there is of little use, and a few carriers of the other sign can set it."]}, "run_times": {"this_property": ["r²SCAN+SOC single point with band energies, 3 runs (18 atoms, 60 k-points): from 25 s (bands at 36 k-points) to 1.8 min (bands at 174 k-points) on 16 vCPUs, summing to 2.8 min.", "r²SCAN+SOC single point with band energies, 2 runs (18 atoms, 60 k-points): 72 s (bands at 112 k-points) and 2.5 min (bands at 111 k-points) on 16 vCPUs (Intel Xeon).", "BoltzTraP2, band interpolation and Boltzmann transport, 4 runs (18 atoms, 10 bands): from 9 s to 25 s (both of those: 486 irreducible k-points) on 4 vCPUs (Intel Xeon), summing to 55 s.", "BoltzTraP2, band interpolation and search for valleys (18 atoms, 10 bands, 269 irreducible k-points): 2 s on 4 vCPUs (AMD EPYC).", "Together these used 1.8 vCPU-hours."]}}